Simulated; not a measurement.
{"formula": "Gd3Au3Bi4", "space_group": "I-43d", "property": "band gap and magnetic moments under pressure", "method": {"name": "r²SCAN+rVV10, from cells of slightly less and more volume with the shape and atoms relaxed, at 0 K", "program": "dft", "known_error": "In our tests of r²SCAN on nine mostly stiff crystals without moments, the gap's dE/d ln V was on average 1.0 eV from the measured one and its dE/dP 7 meV per GPa, though a soft crystal's error per GPa can be many times that, and those tests say nothing of a magnet's slopes."}, "notes": ["The remaining notes are on the crystal's structure and ground state.", "The ground state's band edges weren't searched for again with spin–orbit coupling, so its gap with that may be too wide. The ground state's two gaps alone don't show whether spin–orbit coupling has inverted the bands.", "Without spin–orbit coupling, the gap in r²SCAN+rVV10 of a compound of Pb, Bi or Po can be far wider than the real one, as it is in PbTe and Bi₂Te₃.", "With spin–orbit coupling a gap in r²SCAN+rVV10 is usually too narrow, unless the bands are inverted, so it needn't be nearer the real one than the gap without.", "r²SCAN+rVV10 can choose the wrong magnetic order, or give one to a crystal that really has none."], "caution": "Some of these results are doubtful; see the notes after them.", "values": {"gap_slope_with_pressure_meV_per_GPa": 21.0, "gap_slope_with_log_volume_eV": -1.68, "least_direct_gap_slope_with_log_volume_eV": -1.79, "log_moment_slope_with_log_volume": 0.03, "hydrostatic_bulk_modulus_GPa": 79.9}, "structure": {"cell": {"a": 10.1}, "sites": [["Gd", "12a", 0.375, 0, 0.25], ["Au", "12b", 0.875, 0, 0.25], ["Bi", "16c", 0.0901, 0.0901, 0.0901]], "relaxed_in": "r²SCAN+rVV10", "starting_structure": "a calculated one from the Open Quantum Materials Database"}, "ground_state": {"method": "r²SCAN+rVV10", "program": "dft", "energy_above_hull_meV_per_atom": 0, "band_gap_eV": 0.51, "band_gap_with_spin_orbit_eV": 0.32, "magnetic_order": "antiferromagnetic"}, "notes_on_the_results": {"notes": ["With 2% less and more volume (steps of 0.02 in ln V), and the shape and atoms relaxed, in the same magnetic order, the pressure changes by +1.67 and −1.52 GPa, which is a bulk modulus of 79.9 GPa.", "The r²SCAN+rVV10 gap changes by +34 meV when squeezed and by −33 meV when stretched, so dE/d ln V is −1.68 eV and dE/dP is 21.0 meV per GPa.", "The least direct gap changes by +36 meV when squeezed and by −36 meV when stretched, so its dE/d ln V is −1.79 eV and its dE/dP is 22.4 meV per GPa.", "The integral of the spin density's size, which is 2.20 μB per atom, changes by −0.06% when squeezed and by +0.06% when stretched, so d ln m/d ln V is 0.03.", "Spin–orbit coupling may invert the bands, and these values, which leave it out, could then be far off."]}, "run_times": {"this_property": ["r²SCAN+rVV10 relaxation in a fixed cell, 7 runs (40 atoms, 54 k-points, spin-polarised): from 2.0 min (1 step) to 7.0 min (5 steps) on 16 vCPUs (AMD EPYC), summing to 28 min.", "r²SCAN+rVV10 single point with band energies, 3 runs (40 atoms, 54 k-points, bands at 84 k-points, spin-polarised): 8.3 to 11 min each on 16 vCPUs (AMD EPYC), summing to 29 min.", "Together these used 15 vCPU-hours."]}}